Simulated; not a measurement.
{"formula": "RbKNbCl6", "space_group": "P-31c", "property": "relaxed structure and formation energy", "method": {"name": "r²SCAN+rVV10", "program": "dft"}, "notes": ["The hull is built from a list of measured and predicted phases of these elements, in the same method. Most of those were relaxed by a learned potential and then loosely by DFT, which in a few left the potential's cell as it was.", "In our tests the cohesive energies of 22 transition metals missed by 0.4 eV per atom on average, and a compound carries its elements' errors in proportion.", "The formation energy is relative to bcc Rb, bcc K, bcc Nb and Cl₂ molecules.", "Our list of phases has no other structure of this formula, so none was compared.", "Without a U, the gap in r²SCAN+rVV10 of a compound with moments on an open d shell can be several times too narrow.", "r²SCAN+rVV10 can choose the wrong magnetic order, or give one to a crystal that really has none."], "caution": "Some of these results are doubtful; see the notes after them.", "structure": {"cell": {"a": 7.506, "c": 11.854}, "sites": [["Rb", "2b", 0, 0, 0], ["K", "2c", "1/3", "2/3", 0.25], ["Nb", "2d", "2/3", "1/3", 0.25], ["Cl", "12i", 0.0674, 0.4064, 0.6312]], "relaxed_in": "r²SCAN+rVV10", "before_relaxation": {"source": "a calculated one from the Alexandria database", "space_group": "P-31c", "cell": {"a": 7.574, "c": 12.924}, "sites": [["Rb", "2b", 0, 0, 0], ["K", "2c", "1/3", "2/3", 0.25], ["Nb", "2d", "2/3", "1/3", 0.25], ["Cl", "12i", 0.0695, 0.4048, 0.6401]]}}, "values": {"formation_energy_eV_per_atom": -1.913, "energy_above_hull_meV_per_atom": 74, "cohesive_energy_eV_per_atom": 3.73, "band_gap_eV": 0.47, "gap_is_direct": true, "least_direct_gap_eV": 0.47, "density_g_per_cm3": 2.47, "volume_Å3_per_atom": 32.14, "magnetic_order": "ferromagnetic", "kind_of_order_is_decided_in_this_method": false, "net_moment_μB_per_formula_unit": 1.0, "dimensions_of_bonding": 3, "is_polar": false, "nearest_neighbours_Å": {"Nb–Cl": 2.43, "K–Cl": 3.11, "Rb–Cl": 3.23}, "neighbours": {"Rb": "6 Cl at 3.23 Å [RbCl₆ octahedron, angles 81 to 99°]", "K": "6 Cl at 3.11 Å", "Nb": "6 Cl at 2.43 Å [NbCl₆ octahedron]", "Cl": "1 Nb at 2.43 Å, 1 K at 3.11 Å and 1 Rb at 3.23 Å"}, "lowest_mixture_of_other_formulas": [{"formula": "K2NbCl6", "space_group": "P4/mnc", "share_of_atoms": 0.5, "formation_energy_eV_per_atom": -1.969, "structure_is_from": "the Materials Project"}, {"formula": "Rb2NbCl6", "space_group": "Fm-3m", "share_of_atoms": 0.5, "formation_energy_eV_per_atom": -2.006, "structure_is_from": "the Materials Project"}], "energy_above_that_mixture_meV_per_atom": 74}, "notes_on_the_results": {"notes": ["DFT reaches this structure both by itself and after a learned potential has taken the relaxation's first steps. No distortion of lower symmetry was looked for, except any that an order of spins or orbitals brings, so the crystal may be unstable against one.", "The magnetic order is undecided, since the lowest states are too close to rank with confidence. The spins lie 7.3 Å or more apart and hardly couple, so they would be paramagnetic at all but the lowest temperatures.", "A distortion to a lower symmetry strains the crystal by up to 0.3% and shifts atoms by up to 0.04 Å, which is averaged out in the structure that is given.", "The band gap is direct, at Γ. Both edges of the gap belong to the majority spin."], "on_the_method": {"known_error": "On compounds with a large volume per atom in our tests, it missed measured formation enthalpies by 0.06 eV per atom and volumes by 1.7% on average. Its competing phases and elements may have used any of our builds. Put on one zero, their energies agreed within 0.13 meV per atom in nine of ten, but about one magnetic run in fifty ended in another state."}}, "run_times": {"relaxation_and_ground_state": ["The learned potential PET-MAD, first guess at the structure, which DFT may not use (18 atoms): 8 s on 4 vCPUs (AMD EPYC).", "r²SCAN+rVV10 single point, 2 runs (18 atoms, 18 k-points, spin-polarised): 63 to 67 s each on 4 vCPUs (Intel Xeon).", "r²SCAN+rVV10 single point, 9 runs (spin-polarised): from 9 s (18 atoms, 48 k-points, light settings) to 64 s (18 atoms, 245 k-points) on 16 vCPUs, summing to 3.3 min.", "r²SCAN+rVV10 relaxation, 3 runs (18 atoms, spin-polarised): from 17 s (24 k-points, 2 steps) to 88 s (24 k-points, 7 steps) on 16 vCPUs, summing to 3.2 min.", "r²SCAN+rVV10 single point (18 atoms, 48 k-points, light settings): 16 s on 4 vCPUs (Intel Xeon).", "r²SCAN+rVV10 single point, 16 runs (spin-polarised): from 4 s (18 atoms, 32 k-points, light settings) to 85 s (36 atoms, 48 k-points, light settings) on 16 vCPUs, summing to 7.3 min.", "r²SCAN+rVV10 relaxation, 4 runs (spin-polarised): from 22 s (18 atoms, 32 k-points, 7 steps) to 53 s (36 atoms, 24 k-points, 6 steps) on 16 vCPUs, summing to 2.2 min.", "r²SCAN+rVV10 single point with band energies, 2 runs (18 atoms, 75 k-points, spin-polarised): 12 s (bands at 20 k-points) and 37 s (bands at 85 k-points) on 16 vCPUs.", "Together these used 4.7 vCPU-hours."]}}